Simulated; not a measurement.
{"formula": "MgSiO3", "space_group": "C2/c", "property": "point defect", "of": {"defect": "Mg vacancy", "site": ["Mg", "4e", 0, 0.7378, 0.25]}, "method": {"name": "r²SCAN supercell at one k-point, searched from several starting structures in PBEsol, corrected for its size, and set against HSE06's band edges", "program": "VASP 6.6.1, with our DFT code for the band edges and the permittivity, and pydefect 0.10.1 for the correction", "known_error": "This sort of defect wasn't checked systematically, but donors' levels deeper than 0.1 eV were 0.4 eV from measured ones on average, and anion vacancies' 0.6 eV, and localised holes were up to 0.8 eV too deep; formation energies were 0.5 eV off for Schottky and Frenkel pairs, nearly all in halides, and a like calculation of neutral oxygen vacancies was 0.8 eV off."}, "notes": ["The remaining notes are on the crystal's structure and ground state.", "The gap in r²SCAN is typically 20 to 30% too narrow, by our tests."], "caution": "Some of these results are doubtful; see the notes after them.", "values": {"host_band_gap_eV": 6.58, "stable_charges": null, "transition_levels": [{"charges": "0/-1", "above_valence_band_eV": null, "below_conduction_band_eV": null}, {"charges": "-1/-2", "above_valence_band_eV": 2.81, "below_conduction_band_eV": 3.77, "kind": "hole localised at the defect"}], "formation_energy_with_fermi_level_at_valence_band_top_eV": {"+3": null, "+2": null, "0": null, "-1": 4.97, "-2": 7.78}, "formation_energy_with_fermi_level_in_mid_gap_eV": 1.2, "growth_for_these_energies": {"favours_the_defect": "most", "chemical_potentials_from_elements_at_0_K_eV": {"Mg": -5.14}, "in_equilibrium_with": ["O₂ gas at 1000 K and 1 bar", "solid SiO₂ from the Materials Project", "solid Mg₂SiO₄ from the Materials Project"]}, "opposite_growth": {"chemical_potentials_from_elements_at_0_K_eV": {"Mg": -1.71}, "in_equilibrium_with": ["elemental Si", "solid SiO₂ from the Materials Project", "solid Mg₂SiO₄ from the Materials Project"], "adds_to_formation_energy_eV": 3.43}, "unpaired_electrons": {"-1": 1, "-2": 0}, "capture_of_a_carrier": {"charge_before": -1, "captures": "electron", "zero_phonon_line_eV": 3.77, "relaxation_energy_eV": 1.5, "mean_phonon_energy_meV": 82, "huang_rhys_factor": 18.3, "classical_barrier_to_nonradiative_capture_eV": 0.85, "emission_peak_if_radiative_eV": 2.26, "emission_width_at_300_K_eV": 0.86}}, "structure": {"cell": {"a": 10.064, "b": 8.719, "c": 5.309, "beta": 112.5}, "sites": [["Mg", "4e", 0, 0.0976, 0.25], ["Mg", "4e", 0, 0.7378, 0.25], ["Si", "8f", 0.2081, 0.4097, 0.2039], ["O", "8f", 0.1183, 0.0931, 0.6647], ["O", "8f", 0.1222, 0.2521, 0.1579], ["O", "8f", 0.1513, 0.4709, 0.8827]], "relaxed_in": "r²SCAN", "starting_structure": "a calculated one from the Materials Project"}, "ground_state": {"method": "r²SCAN", "program": "our DFT code", "energy_above_hull_meV_per_atom": 7, "magnetic_order": "none"}, "notes_on_the_results": {"notes": ["Charges from +4 to −2 were calculated, in a supercell of 80 atoms whose images lie 10.1 Å apart. There, at one mean-value k-point, away from Γ, VASP relaxed 41 defect structures with PBEsol, and then, with r²SCAN, the best at each charge that the defect held. A relaxation stops, often at its first step in the second functional, once it is predicted to gain under 4 meV more in the first or 8 meV in the second, and that gain is counted. One that runs out of steps may have up to 50 meV left. The size correction (after Kumagai and Oba) uses a static permittivity of 6.0 to 7.0 by axis. Of two sites it is on the one that is lowest at a charge of −2, by 1.38 eV in PBEsol. Its other charges were started only there, and on another site its levels may differ.", "Aligned by the mean electrostatic potential, HSE06's valence-band top lies 0.87 eV below r²SCAN's, and its conduction-band bottom 0.24 eV above r²SCAN's, whose gap is 5.47 eV with the supercell's settings. Unless it is said below, a deep level stays put while those edges move, so its depth changes by that edge's shift.", "The level (0/−1) isn't given: a further hole may well be held like the one before it, but this method can't show how deeply. At the level (−1/−2) the hole is localised on a single O (one with 1 Mg and 1 Si neighbours). Its energy is taken from the orbital that it empties, in the distorted cell with that orbital filled, since r²SCAN would spread it out, and moves with the valence-band top from r²SCAN to HSE06.", "At a charge of −2, its 6 nearest O (at first 2.04 to 2.30 Å away) move by 0.1 to 0.4 Å outwards. At a charge of +2, one O atom nearby moves 2.4 Å, into the empty site, and then has 2 O at 1.46 to 1.51 Å. At a charge of +3, with one unpaired electron and 93% of the atoms' spin on three O, one O atom nearby moves 2.4 Å, into the empty site, and then has 1 O at 1.20 Å. At a charge of −1 the defect has the localised hole. 85% of its orbital is on one O. The O's bond to Si, of 1.57 Å, lengthens by 0.09 Å, and its bond to Mg, of 1.94 Å, lengthens by 0.14 Å. The angle between those two bonds opens from 148° to 158°.", "At a charge of −1 the defect can capture an electron from the conduction-band bottom, which frees 3.77 eV. The atoms then move, by 2.1 amu^½ Å in mass-weighted distance, and give 1.50 eV to phonons, so the emission peaks at 2.26 eV. Of that relaxation, 0.46 eV is the correction for the cell's size, mostly for the ions' polarisation beyond it. The motion and its forces are only those within the cell. By the forces that set off that motion, the phonons' mean energy is 82 meV, and so the Huang–Rhys factor is 18. That makes the band 0.83 eV wide at half its height in the cold, and 0.86 eV at 300 K. The two states' parabolas cross 0.85 eV up, which is the classical barrier to capture without light. Any error in HSE06's gap passes into these energies. Stiff modes rule the phonons' mean energy, so the Huang–Rhys factor is a lower bound. In our tests in GaN, this method's emission peaks were 0.15 to 0.9 eV too low.", "At a charge of +1 and 0 at least one starting structure didn't settle, or rearranged the whole cell, and is left out. At a charge of 0 or above, the vacancy's holes can bond the anions around it in many ways. So further starting structures brought those anions together, or moved one towards the empty site. The most promising new structures, if any, were also relaxed in r²SCAN, and count where it finds them clearly lower. A still lower one isn't ruled out.", "Where this defect's charge is +3, +2 or +1, an atom has left its site, or a carrier lies some way off, so the defect has no clear centre. The size correction's point charge is then put at whichever of several places, among the defect's parts, makes the correction largest. One point charge describes so extended a defect only roughly, so those energies and their levels are less sure.", "These further numbers aren't settled. By r²SCAN's own states, at +4, +3, +2, +1, 0, −1 and −2, without the trapped one, the metastable (0/−1) lies 0.69 eV above the valence-band top, and (+1/−1) lies 1.00 eV above the valence-band top.", "By this method a hole also traps itself in the perfect crystal, by 0.91 eV, so no more than the rest of its depth binds it to the defect. Whether a charge more positive than 0 is stable isn't known, since that turns on an energy that this method can't give.", "These numbers aren't settled, and are only for information. The charges that came out stable are +3, +2, −1 and −2. With the Fermi level at the valence-band top, the formation energy came out at 3.82 eV at a charge of +1 and 4.72 eV or less at 0. A bound isn't a run's energy, but that of the next charge with a weakly bound carrier added.", "O₂ is taken as no richer than at 1000 K and 1 bar, and all else is at 0 K. With the Fermi level less than 2.69 eV below the conduction-band bottom its energy is below zero, so it would form until it had pushed the Fermi level back.", "The size correction reaches 1.8 eV, so the energy at a charge of +3 is less sure. Only the nearest neighbours are listed, so longer bonds may be left out. HSE06 often makes so wide a gap too narrow, by a few tenths of an eV or, in the widest, by over 2 eV, so levels may lie further from one edge or both than is given, and one just inside the true gap may be missed. The edges' error also passes into the formation energies of charged states, and of those with a shallow or localised carrier.", "At one or more charges, the potentials at the distant atoms, on which the correction for the supercell's size is aligned, disagree among themselves. So that correction is unusually uncertain there, and the values that it's likeliest to spoil aren't given.", "The remaining notes are on the crystal's structure and ground state.", "The crystal lies 7 meV per atom above another structure of this formula, a measured one (COD 1548551) in space group P2_1/c."]}, "run_times": {"this_property": ["Our DFT code, r²SCAN single point (20 atoms, 45 k-points): 10 s on 4 vCPUs (AMD EPYC 7R43).", "Our DFT code, HSE06 single point with band energies (20 atoms, 30 k-points, bands at 1 k-point): 41 s on 16 vCPUs (AMD EPYC).", "Our DFT code, r²SCAN single point with band energies (20 atoms, 100 k-points, bands at 4 k-points): 12 s on 4 vCPUs (AMD EPYC).", "Our DFT code, r²SCAN DFPT Γ-point phonons, permittivity and Born charges with their ground state (20 atoms, 45 k-points, further k-points of its own for the field's response): 2.0 min on 4 vCPUs (Intel Xeon Platinum 8488C).", "pydefect, finite-size charge corrections, 41 runs: 2 to 3 s each on 4 vCPUs (AMD EPYC), summing to 1.7 min.", "Its runs, timed or not, include those on the perfect crystal, and any on an element, but not those behind its hull of competing phases."]}}